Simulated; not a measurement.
{"formula": "Cs2PdI2Br4", "space_group": "I4/mmm", "property": "Seebeck coefficient against doping and temperature", "of": {"carriers": "holes"}, "method": {"name": "Boltzmann equation at a constant relaxation time, on HSE06's bands with spin–orbit coupling, as our own script fitted them to its levels and r²SCAN's", "program": "The DFT code and BoltzTraP2 26.3.1", "known_error": "In our tests on 16 doped crystals with gaps under 1 eV in r²SCAN, it missed 66 measured coefficients by 20 μV/K in the median, and nine in ten by under 70."}, "notes": ["BoltzTraP2 interpolated the bands from 306 k-points that symmetry leaves distinct, and misses further points near the edges by about 1 meV.", "Each mass is that of one parabolic band with as many holes and the same conductivity or Seebeck coefficient. Those are of the holes alone, and count the undoped crystal's own among them.", "The values without an axis are for grains of all orientations side by side.", "While one sign of carrier conducts, the coefficient depends on how the relaxation time changes with energy, and not on its length. The second set of values has scattering in proportion to the density of states, which in doped crystals missed measurements by more, nearly always falling short, and sometimes had the wrong sign.", "Doping only moves the Fermi level in the static crystal's bands, which is crude at 10²¹ per cm³. Phonon drag and polarons are left out, and whether the crystal can be so doped or so heated isn't calculated.", "The remaining notes are on the crystal's structure and ground state.", "With spin–orbit coupling a gap in r²SCAN+rVV10 is usually too narrow, so it needn't be nearer the real one than the gap without."], "caution": "Some of these results are doubtful; see the notes after them.", "structure": {"cell": {"a": 8.414, "c": 8.889}, "sites": [["Cs", "4d", 0, 0.5, 0.25], ["Pd", "2a", 0, 0, 0], ["I", "4e", 0, 0, 0.3382], ["Br", "8h", 0.2066, 0.2066, 0]], "relaxed_in": "r²SCAN+rVV10", "starting_structure": "a measured one from the Crystallography Open Database"}, "values": {"net_doping_per_cm3": [1e+18, 1e+19, 1e+20, 1e+21], "seebeck_coefficient_microvolt_per_K": {"300 K": [518, 324, 162, 64], "600 K": [651, 454, 267, 111], "900 K": [359, 514, 324, 147]}, "seebeck_coefficient_with_scattering_by_density_of_states_microvolt_per_K": {"300 K": [440, 246, 80, 28], "600 K": [551, 354, 171, 56], "900 K": [-42, 417, 240, 100]}, "seebeck_coefficient_by_axis_microvolt_per_K": {"a": {"300 K": [508, 313, 150, 51], "600 K": [631, 434, 246, 85], "900 K": [635, 488, 293, 110]}, "c": {"300 K": [531, 337, 176, 75], "600 K": [672, 475, 287, 130], "900 K": [203, 534, 348, 170]}}, "conductivity_over_relaxation_time_1e18_per_ohm_m_s": {"300 K": [0.023, 0.23, 2.1, 18], "600 K": [0.02, 0.2, 1.9, 16], "900 K": [0.023, 0.17, 1.7, 14]}, "conductivity_over_relaxation_time_by_axis_1e18_per_ohm_m_s": {"a": {"300 K": [0.02, 0.2, 1.7, 12], "600 K": [0.015, 0.15, 1.4, 10], "900 K": [0.012, 0.11, 1.1, 8.3]}, "c": {"300 K": [0.03, 0.3, 2.9, 30], "600 K": [0.029, 0.29, 2.9, 29], "900 K": [0.044, 0.28, 2.8, 27]}}, "undoped_seebeck_coefficient_microvolt_per_K": {"600 K": -710, "900 K": -529}, "undoped_seebeck_coefficient_with_scattering_by_density_of_states_microvolt_per_K": {"600 K": -838, "900 K": -604}, "undoped_seebeck_coefficient_by_axis_microvolt_per_K": {"a": {"600 K": 227, "900 K": 191}, "c": {"600 K": -852, "900 K": -614}}, "undoped_conductivity_over_relaxation_time_1e18_per_ohm_m_s": {"600 K": 0.0005, "900 K": 0.028}, "undoped_conductivity_over_relaxation_time_by_axis_1e18_per_ohm_m_s": {"a": {"600 K": 9.8e-05, "900 K": 0.0044}, "c": {"600 K": 0.0013, "900 K": 0.074}}, "undoped_carriers_of_each_sign_per_cm3": {"600 K": 3700000000000000.0, "900 K": 2.2e+17}, "fermi_level_below_the_valence_band_top_eV": {"300 K": [-0.09, -0.03, 0.05, 0.2], "600 K": [-0.25, -0.13, 0.0, 0.18], "900 K": [-0.43, -0.26, -0.07, 0.15]}, "conductivity_mass_in_electron_masses": {"300 K": [1.2, 1.2, 1.3, 1.6], "600 K": [1.4, 1.4, 1.5, 1.7], "900 K": [1.7, 1.7, 1.7, 1.9]}, "seebeck_mass_in_electron_masses": {"300 K": [1.2, 1.2, 1.5, 2.2], "600 K": [1.7, 1.7, 1.8, 2.0], "900 K": [1.9, 1.9, 1.9, 2.0]}, "highest_power_factor_over_relaxation_time_1e10_W_per_m_K2_s": {"300 K": 8.4, "600 K": 21, "900 K": 31}, "doping_at_that_power_factor_per_cm3": {"300 K": 5e+20, "600 K": 6e+20, "900 K": 8e+20}, "seebeck_coefficient_at_that_power_factor_microvolt_per_K": {"300 K": 93, "600 K": 142, "900 K": 163}, "with_a_coefficient_of_at_least_100_microvolt_per_K": {"highest_power_factor_over_relaxation_time_1e10_W_per_m_K2_s": {"300 K": 8.3}, "doping_at_that_power_factor_per_cm3": {"300 K": 4e+20}, "seebeck_coefficient_at_that_power_factor_microvolt_per_K": {"300 K": 102}}, "gap_of_these_bands_eV": 1.02}, "ground_state": {"method": "r²SCAN+rVV10", "program": "dft", "energy_above_hull_meV_per_atom": 0, "magnetic_order": "none"}, "notes_on_the_results": {"notes": ["The bands are r²SCAN's, corrected by a fit to HSE06's own levels at 36 k-points. Near the edges the fit misses a point that is left out of it by about 8 meV, on average.", "The bands have a gap of 1.02 eV, against a gap of 0.45 eV in r²SCAN with spin–orbit coupling.", "Within 0.3 eV of their top, the valence bands have maxima at Γ (one valley) and at Γ (one valley, 0.21 eV lower).", "The undoped crystal's own electrons and holes change the coefficient by 10 μV/K or more up to 10¹⁸ per cm³ at 900 K, and the second set's often at heavier doping and lower temperature too. Those values hang on the gap, and on giving electrons and holes the same relaxation time.", "The undoped values hang on the gap, and the coefficient above all on the assumption that electrons and holes have the same relaxation time. At 600 K they hold only for a perfect crystal, since a real one's defects can outnumber so few carriers. At 300 K the gap is too wide for the sums to give them.", "The highest power factor is sought among the dopings of 10¹⁷ to 10²¹ per cm³ that give the coefficient the carriers' own sign, and leave the Fermi level within 0.5 eV of the gap. At 300 K its coefficient is under 100 μV/K in size, so the carriers' own conduction of heat would leave a poor thermoelectric.", "The remaining notes are on the crystal's structure and ground state.", "In our tests on compounds of Rh, Ir, Pd, Pt or Au with oxygen or a halogen, so narrow a gap in r²SCAN+rVV10 was typically 45 to 65% narrower than HSE06's, which may itself be too wide."]}, "run_times": {"this_property": ["r²SCAN single point, 2 runs (9 atoms): 5 s (3×3×3 k-mesh) and 8 s (5×5×5 k-mesh) on 4 vCPUs (AMD EPYC).", "r²SCAN single point with band energies, 2 runs (9 atoms, 72 k-points): 9 s (bands at 10 k-points) and 20 s (bands at 57 k-points) on 4 vCPUs (AMD EPYC).", "r²SCAN+SOC single point with band energies, 7 runs (9 atoms, 4×4×4 k-mesh): from 11 s (bands at 18 k-points) to 39 s (bands at 94 k-points) on 16 vCPUs (AMD EPYC), summing to 2.8 min.", "Gaussian-process model of a hybrid's correction to the bands, 3 runs: 1 to 2 s each on 4 vCPUs (AMD EPYC), summing to 4 s.", "HSE06+SOC single point with band energies, 2 runs (9 atoms, 16 k-points, light settings): 68 s (bands at 13 k-points) and 88 s (bands at 18 k-points) on 16 vCPUs (AMD EPYC).", "BoltzTraP2, band interpolation and Boltzmann transport (9 atoms, 7 bands, 306 irreducible k-points): 7 s on 4 vCPUs (AMD EPYC).", "BoltzTraP2, band interpolation and search for valleys (9 atoms, 7 bands, 306 irreducible k-points): 6 s on 4 vCPUs (AMD EPYC).", "Together these used 90 vCPU-minutes."]}}